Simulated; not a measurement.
{"formula": "Sc8AsSe4S3", "space_group": "R-3m", "property": "orbital make-up of the electronic states", "method": {"name": "r²SCAN, with Löwdin's projections of the states", "program": "our DFT code", "known_error": "In our tests on 61 crystals, our DFT code and VASP agreed within 0.05 eV on a centre and 1 point on a share nine times in ten, but another choice of orbitals often changes a share by 10 to 60% of itself, and typically moves a centre by 0.1 eV, or by 0.3 for an early metal's d and 0.7 for a metal's p."}, "notes": ["Our DFT code projects the states on free atoms' orbitals, made orthogonal by Löwdin's method, and our own script averages over energy, so counts and shares are approximate.", "A shell's centre is the mean energy of the middle 80% of its filled states, over all its element's atoms, and its marks are the means around their 10% and 90% points. Its count includes its share of the bonds, so a formally empty shell has one too.", "Energies are from the Fermi level, and states are counted down to −17 eV. A shell may have gaps between its marks, so its centre is a mean and needn't be a level. Weight in a distant band can pull a mark far out, and the centre too.", "Densities of states are of both spins, and are converged to about 5%, except beside narrow peaks and in dips. Those at the Fermi level are averaged over about 0.1 eV, so beside a steep edge they take in its tail.", "The rest of the states lies in shells that aren't named, such as most elements' outer s, or in no orbital, as between the atoms. Most metals' empty p shells aren't projected on, so their neighbours' counts and shares take in part of that weight.", "The d shell of Sc is wide enough to take in part of the neighbours' states, so its weight in the filled states and at the Fermi level can be too high.", "These states are calculated without spin–orbit coupling, which would split Se 4p."], "structure": {"cell": {"a": 7.574, "c": 18.739}, "sites": [["Sc", "6c", 0, 0, 0.2597], ["Sc", "18h", 0.1638, 0.8362, 0.5913], ["As", "3a", 0, 0, 0], ["Se", "3b", 0, 0, 0.5], ["Se", "9d", 0.5, 0, 0.5], ["S", "9e", 0.5, 0, 0]], "relaxed_in": "r²SCAN", "starting_structure": "a calculated one from the Alexandria database"}, "values": {"filled_shells": {"Sc 3d": {"electrons_per_atom": 1.9, "centre_eV": -3.34, "lower_mark_eV": null, "upper_mark_eV": -0.3}, "As 4s": {"electrons_per_atom": 1.5, "centre_eV": -11.94, "lower_mark_eV": -12.0, "upper_mark_eV": -11.2}, "As 4p": {"electrons_per_atom": 4.1, "centre_eV": -3.68, "lower_mark_eV": -5.7, "upper_mark_eV": -2.8}, "Se 4p": {"electrons_per_atom": 4.8, "centre_eV": -4.86, "lower_mark_eV": -6.5, "upper_mark_eV": -3.5}, "S 3p": {"electrons_per_atom": 4.7, "centre_eV": -5.79, "lower_mark_eV": -6.9, "upper_mark_eV": -4.5}}, "states_at_the_fermi_level_per_eV_per_atom": 0.5, "mean_states_per_eV_per_atom_in_ranges_from_the_fermi_level": {"−1.5 to 0 eV": 0.28, "−0.3 to 0 eV": 0.43, "0 to 0.3 eV": 0.53, "0 to 1.5 eV": 0.95}, "shares_at_the_fermi_level_percent": {"Sc 3d": 87, "Se 4p": 4, "S 3p": 1, "As 4p": 1, "the rest": 7}, "states_at_the_fermi_level_per_eV_per_atom_of_its_element": {"Sc 3d": 0.88, "As 4s": 0.005, "As 4p": 0.062, "Se 4p": 0.078, "S 3p": 0.038}}, "ground_state": {"method": "r²SCAN", "program": "our DFT code", "energy_above_hull_meV_per_atom": 36, "magnetic_order": "none"}, "notes_on_the_results": {"notes": ["Part of Sc 3d lies far down, among the s bands, which pull its lower mark down to −9.2 eV, so that isn't given as a value.", "Within 1.5 eV of the Fermi level the density of states, per eV and atom and averaged over about 0.1 eV, is highest (1.90) at the upper end of that range. Within 1.5 eV of the Fermi level it is lowest (0.082) at the lower end of that range."]}, "run_times": {"this_property": ["Our DFT code, r²SCAN single point with density of states (16 atoms, 6×6×6 k-mesh, 11×11×11 k-mesh for the density of states): 33 s on 16 vCPUs (AMD EPYC)."]}}